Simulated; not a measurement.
{"formula": "Ba9Y2Si6O24", "space_group": "R-3", "property": "infrared spectrum", "method": {"name": "r²SCAN, from the harmonic vibrations at Γ and the Born charges", "program": "dft", "known_error": "In our tests of r²SCAN on 200 measured infrared and Raman lines of 41 crystals, half of the frequencies were within 1.6% and nine in ten within 7%, soft ones worst, but no intensity was compared with a measurement."}, "notes": ["By symmetry, the optical modes are 20Ag + 20Eg, seen in Raman spectra alone; and 20Au + 20Eu, seen in infrared spectra alone.", "Only a few kinds of bond are examined in naming a mode's motion, so it may also stretch others.", "The lines are at their harmonic, transverse frequencies. Stability away from Γ wasn't calculated. Intensities are areas, averaged over directions and for a mole of the formula as it's written. A relative one has the largest as 100, and is null where symmetry forbids the line. Brackets give the direction of the field that is absorbed. Only the main shares of the kinetic energy are given.", "The remaining notes are on the crystal's structure and ground state.", "The gap in r²SCAN is typically 20 to 30% too narrow, by our tests."], "structure": {"cell": {"a": 10.039, "c": 22.222}, "sites": [["Ba", "3a", 0, 0, 0], ["Ba", "6c", 0, 0, 0.3374], ["Ba", "18f", 0.0034, 0.3061, 0.5575], ["Y", "6c", 0, 0, 0.1642], ["Si", "18f", 0.0049, 0.3531, 0.4067], ["O", "18f", 0.0032, 0.1952, 0.4254], ["O", "18f", 0.0073, 0.1823, 0.7778], ["O", "18f", 0.0069, 0.8275, 0.8987], ["O", "18f", 0.0253, 0.3974, 0.3366]], "relaxed_in": "r²SCAN", "starting_structure": "a calculated one from the Materials Project"}, "values": {"infrared_active_lines": 40, "strongest_line_cm-1": 832, "its_intensity_km_per_mol": 6784, "total_intensity_km_per_mol": 29785, "highest_polar_longitudinal_frequency_cm-1": 1060, "lines": [{"frequency_cm-1": 29, "symmetry": "Eu (⊥ c)", "relative_intensity": 3, "raman_active": false, "kinetic_energy": "Ba 83%, O 15%"}, {"frequency_cm-1": 51, "symmetry": "Eg", "relative_intensity": null, "raman_active": true, "kinetic_energy": "Ba 84%"}, {"frequency_cm-1": 66, "symmetry": "Au (∥ c)", "relative_intensity": 0, "raman_active": false, "kinetic_energy": "Ba 95%"}, {"frequency_cm-1": 73, "symmetry": "Ag", "relative_intensity": null, "raman_active": true, "kinetic_energy": "Ba 89%"}, {"frequency_cm-1": 75, "symmetry": "Eg", "relative_intensity": null, "raman_active": true, "kinetic_energy": "Ba 95%"}, {"frequency_cm-1": 76, "symmetry": "Eu (⊥ c)", "relative_intensity": 3, "raman_active": false, "kinetic_energy": "Ba 87%"}, {"frequency_cm-1": 85, "symmetry": "Ag", "relative_intensity": null, "raman_active": true, "kinetic_energy": "Ba 72%, O 24%"}, {"frequency_cm-1": 88, "symmetry": "Eg", "relative_intensity": null, "raman_active": true, "kinetic_energy": "Ba 54%, O 39%"}, {"frequency_cm-1": 90, "symmetry": "Eu (⊥ c)", "relative_intensity": 5, "raman_active": false, "kinetic_energy": "Ba 75%, O 20%"}, {"frequency_cm-1": 90, "symmetry": "Ag", "relative_intensity": null, "raman_active": true, "kinetic_energy": "Ba 94%"}, {"frequency_cm-1": 100, "symmetry": "Au (∥ c)", "relative_intensity": 0, "raman_active": false, "kinetic_energy": "Ba 91%"}, {"frequency_cm-1": 105, "symmetry": "Ag", "relative_intensity": null, "raman_active": true, "kinetic_energy": "O 57%, Ba 27%"}, {"frequency_cm-1": 108, "symmetry": "Eg", "relative_intensity": null, "raman_active": true, "kinetic_energy": "Ba 55%, O 40%"}, {"frequency_cm-1": 108, "symmetry": "Eu (⊥ c)", "relative_intensity": 1, "raman_active": false, "kinetic_energy": "Ba 79%, O 19%"}, {"frequency_cm-1": 115, "symmetry": "Au (∥ c)", "relative_intensity": 0, "raman_active": false, "kinetic_energy": "Ba 72%, O 18%"}, {"frequency_cm-1": 116, "symmetry": "Eg", "relative_intensity": null, "raman_active": true, "kinetic_energy": "Ba 65%, O 26%"}, {"frequency_cm-1": 118, "symmetry": "Au (∥ c)", "relative_intensity": 2, "raman_active": false, "kinetic_energy": "Ba 86%"}, {"frequency_cm-1": 121, "symmetry": "Ag", "relative_intensity": null, "raman_active": true, "kinetic_energy": "O 89%", "motion": "turns SiO₄ groups"}, {"frequency_cm-1": 124, "symmetry": "Eu (⊥ c)", "relative_intensity": 16, "raman_active": false, "kinetic_energy": "O 55%, Ba 30%"}, {"frequency_cm-1": 128, "symmetry": "Ag", "relative_intensity": null, "raman_active": true, "kinetic_energy": "Ba 83%"}, {"frequency_cm-1": 132, "symmetry": "Au (∥ c)", "relative_intensity": 0, "raman_active": false, "kinetic_energy": "O 66%, Ba 27%"}, {"frequency_cm-1": 133, "symmetry": "Eu (⊥ c)", "relative_intensity": 10, "raman_active": false, "kinetic_energy": "Ba 53%, O 42%"}, {"frequency_cm-1": 138, "symmetry": "Eg", "relative_intensity": null, "raman_active": true, "kinetic_energy": "O 80%", "motion": "turns SiO₄ groups"}, {"frequency_cm-1": 145, "symmetry": "Au (∥ c)", "relative_intensity": 0, "raman_active": false, "kinetic_energy": "O 83%", "motion": "turns SiO₄ groups"}, {"frequency_cm-1": 154, "symmetry": "Au (∥ c)", "relative_intensity": 19, "raman_active": false, "kinetic_energy": "Ba 40%, O 38%"}, {"frequency_cm-1": 154, "symmetry": "Eu (⊥ c)", "relative_intensity": 5, "raman_active": false, "kinetic_energy": "O 82%", "motion": "turns SiO₄ groups"}, {"frequency_cm-1": 154, "symmetry": "Ag", "relative_intensity": null, "raman_active": true, "kinetic_energy": "O 76%"}, {"frequency_cm-1": 158, "symmetry": "Eg", "relative_intensity": null, "raman_active": true, "kinetic_energy": "O 75%"}, {"frequency_cm-1": 166, "symmetry": "Ag", "relative_intensity": null, "raman_active": true, "kinetic_energy": "O 79%, Si 15%", "motion": "shifts SiO₄ groups"}, {"frequency_cm-1": 167, "symmetry": "Au (∥ c)", "relative_intensity": 0, "raman_active": false, "kinetic_energy": "O 80%, Si 15%"}, {"frequency_cm-1": 177, "symmetry": "Au (∥ c)", "relative_intensity": 1, "raman_active": false, "kinetic_energy": "O 97%", "motion": "turns SiO₄ groups"}, {"frequency_cm-1": 178, "symmetry": "Eg", "relative_intensity": null, "raman_active": true, "kinetic_energy": "O 74%"}, {"frequency_cm-1": 193, "symmetry": "Eg", "relative_intensity": null, "raman_active": true, "kinetic_energy": "O 43%, Y 23%, Si 17%"}, {"frequency_cm-1": 196, "symmetry": "Eu (⊥ c)", "relative_intensity": 2, "raman_active": false, "kinetic_energy": "O 71%, Si 21%", "motion": "shifts SiO₄ groups"}, {"frequency_cm-1": 202, "symmetry": "Ag", "relative_intensity": null, "raman_active": true, "kinetic_energy": "Y 44%, O 43%"}, {"frequency_cm-1": 203, "symmetry": "Eu (⊥ c)", "relative_intensity": 5, "raman_active": false, "kinetic_energy": "O 62%, Si 15%"}, {"frequency_cm-1": 220, "symmetry": "Eu (⊥ c)", "relative_intensity": 11, "raman_active": false, "kinetic_energy": "O 86%", "motion": "turns SiO₄ groups"}, {"frequency_cm-1": 225, "symmetry": "Eg", "relative_intensity": null, "raman_active": true, "kinetic_energy": "O 78%, Si 17%", "motion": "shifts SiO₄ groups"}, {"frequency_cm-1": 236, "symmetry": "Au (∥ c)", "relative_intensity": 3, "raman_active": false, "kinetic_energy": "O 75%, Si 16%", "motion": "shifts SiO₄ groups"}, {"frequency_cm-1": 244, "symmetry": "Ag", "relative_intensity": null, "raman_active": true, "kinetic_energy": "O 60%, Y 25%", "motion": "shifts SiO₄ groups"}, {"frequency_cm-1": 247, "symmetry": "Eu (⊥ c)", "relative_intensity": 33, "raman_active": false, "kinetic_energy": "O 48%, Y 41%"}, {"frequency_cm-1": 248, "symmetry": "Ag", "relative_intensity": null, "raman_active": true, "kinetic_energy": "O 71%, Si 27%", "motion": "shifts SiO₄ groups"}, {"frequency_cm-1": 258, "symmetry": "Eg", "relative_intensity": null, "raman_active": true, "kinetic_energy": "O 52%, Y 36%"}, {"frequency_cm-1": 259, "symmetry": "Au (∥ c)", "relative_intensity": 25, "raman_active": false, "kinetic_energy": "Y 53%, O 37%"}, {"frequency_cm-1": 328, "symmetry": "Eu (⊥ c)", "relative_intensity": 0, "raman_active": false, "kinetic_energy": "O 97%", "motion": "bends SiO₄ groups"}, {"frequency_cm-1": 345, "symmetry": "Ag", "relative_intensity": null, "raman_active": true, "kinetic_energy": "O 97%", "motion": "bends SiO₄ groups"}, {"frequency_cm-1": 348, "symmetry": "Au (∥ c)", "relative_intensity": 0, "raman_active": false, "kinetic_energy": "O 94%", "motion": "bends SiO₄ groups"}, {"frequency_cm-1": 354, "symmetry": "Eg", "relative_intensity": null, "raman_active": true, "kinetic_energy": "O 99%", "motion": "bends SiO₄ groups"}, {"frequency_cm-1": 378, "symmetry": "Eu (⊥ c)", "relative_intensity": 4, "raman_active": false, "kinetic_energy": "O 94%", "motion": "bends SiO₄ groups"}, {"frequency_cm-1": 380, "symmetry": "Eg", "relative_intensity": null, "raman_active": true, "kinetic_energy": "O 94%", "motion": "bends SiO₄ groups"}, {"frequency_cm-1": 381, "symmetry": "Au (∥ c)", "relative_intensity": 0, "raman_active": false, "kinetic_energy": "O 98%", "motion": "bends SiO₄ groups"}, {"frequency_cm-1": 387, "symmetry": "Ag", "relative_intensity": null, "raman_active": true, "kinetic_energy": "O 98%", "motion": "bends SiO₄ groups"}, {"frequency_cm-1": 469, "symmetry": "Eu (⊥ c)", "relative_intensity": 8, "raman_active": false, "kinetic_energy": "O 65%, Si 34%", "motion": "bends SiO₄ groups"}, {"frequency_cm-1": 475, "symmetry": "Ag", "relative_intensity": null, "raman_active": true, "kinetic_energy": "O 67%, Si 33%", "motion": "bends SiO₄ groups"}, {"frequency_cm-1": 479, "symmetry": "Au (∥ c)", "relative_intensity": 1, "raman_active": false, "kinetic_energy": "O 65%, Si 32%", "motion": "bends SiO₄ groups"}, {"frequency_cm-1": 487, "symmetry": "Eg", "relative_intensity": null, "raman_active": true, "kinetic_energy": "O 74%, Si 25%", "motion": "bends SiO₄ groups"}, {"frequency_cm-1": 494, "symmetry": "Au (∥ c)", "relative_intensity": 10, "raman_active": false, "kinetic_energy": "O 70%, Si 30%", "motion": "bends SiO₄ groups"}, {"frequency_cm-1": 497, "symmetry": "Eg", "relative_intensity": null, "raman_active": true, "kinetic_energy": "O 70%, Si 29%", "motion": "bends SiO₄ groups"}, {"frequency_cm-1": 498, "symmetry": "Eu (⊥ c)", "relative_intensity": 8, "raman_active": false, "kinetic_energy": "O 72%, Si 27%", "motion": "bends SiO₄ groups"}, {"frequency_cm-1": 527, "symmetry": "Ag", "relative_intensity": null, "raman_active": true, "kinetic_energy": "O 76%, Si 23%", "motion": "bends SiO₄ groups"}, {"frequency_cm-1": 531, "symmetry": "Au (∥ c)", "relative_intensity": 0, "raman_active": false, "kinetic_energy": "O 60%, Si 40%", "motion": "bends SiO₄ groups"}, {"frequency_cm-1": 536, "symmetry": "Eg", "relative_intensity": null, "raman_active": true, "kinetic_energy": "O 67%, Si 32%", "motion": "bends SiO₄ groups"}, {"frequency_cm-1": 541, "symmetry": "Ag", "relative_intensity": null, "raman_active": true, "kinetic_energy": "O 65%, Si 31%", "motion": "bends SiO₄ groups"}, {"frequency_cm-1": 541, "symmetry": "Eu (⊥ c)", "relative_intensity": 6, "raman_active": false, "kinetic_energy": "O 68%, Si 29%", "motion": "bends SiO₄ groups"}, {"frequency_cm-1": 832, "symmetry": "Eu (⊥ c)", "relative_intensity": 100, "raman_active": false, "kinetic_energy": "O 64%, Si 36%", "motion": "stretches Si–O antisymmetrically"}, {"frequency_cm-1": 835, "symmetry": "Eg", "relative_intensity": null, "raman_active": true, "kinetic_energy": "O 65%, Si 35%", "motion": "stretches Si–O antisymmetrically"}, {"frequency_cm-1": 846, "symmetry": "Ag", "relative_intensity": null, "raman_active": true, "kinetic_energy": "O 65%, Si 35%", "motion": "stretches Si–O antisymmetrically"}, {"frequency_cm-1": 849, "symmetry": "Au (∥ c)", "relative_intensity": 17, "raman_active": false, "kinetic_energy": "O 92%", "motion": "stretches Si–O"}, {"frequency_cm-1": 851, "symmetry": "Eg", "relative_intensity": null, "raman_active": true, "kinetic_energy": "O 88%", "motion": "stretches Si–O"}, {"frequency_cm-1": 856, "symmetry": "Eu (⊥ c)", "relative_intensity": 6, "raman_active": false, "kinetic_energy": "O 91%", "motion": "stretches Si–O"}, {"frequency_cm-1": 870, "symmetry": "Eu (⊥ c)", "relative_intensity": 43, "raman_active": false, "kinetic_energy": "O 63%, Si 37%", "motion": "stretches Si–O antisymmetrically"}, {"frequency_cm-1": 871, "symmetry": "Ag", "relative_intensity": null, "raman_active": true, "kinetic_energy": "O 92%", "motion": "stretches Si–O"}, {"frequency_cm-1": 874, "symmetry": "Eg", "relative_intensity": null, "raman_active": true, "kinetic_energy": "O 63%, Si 37%", "motion": "stretches Si–O antisymmetrically"}, {"frequency_cm-1": 882, "symmetry": "Au (∥ c)", "relative_intensity": 17, "raman_active": false, "kinetic_energy": "O 65%, Si 35%", "motion": "stretches Si–O antisymmetrically"}, {"frequency_cm-1": 939, "symmetry": "Ag", "relative_intensity": null, "raman_active": true, "kinetic_energy": "O 65%, Si 35%", "motion": "stretches Si–O antisymmetrically"}, {"frequency_cm-1": 953, "symmetry": "Au (∥ c)", "relative_intensity": 7, "raman_active": false, "kinetic_energy": "O 69%, Si 31%", "motion": "stretches Si–O antisymmetrically"}, {"frequency_cm-1": 983, "symmetry": "Eg", "relative_intensity": null, "raman_active": true, "kinetic_energy": "O 56%, Si 44%", "motion": "stretches Si–O antisymmetrically"}, {"frequency_cm-1": 989, "symmetry": "Ag", "relative_intensity": null, "raman_active": true, "kinetic_energy": "O 55%, Si 45%", "motion": "stretches Si–O antisymmetrically"}, {"frequency_cm-1": 991, "symmetry": "Eu (⊥ c)", "relative_intensity": 11, "raman_active": false, "kinetic_energy": "O 55%, Si 45%", "motion": "stretches Si–O antisymmetrically"}, {"frequency_cm-1": 1000, "symmetry": "Au (∥ c)", "relative_intensity": 55, "raman_active": false, "kinetic_energy": "O 57%, Si 43%", "motion": "stretches Si–O antisymmetrically"}]}, "ground_state": {"method": "r²SCAN", "program": "dft", "energy_above_hull_meV_per_atom": 5, "magnetic_order": "none"}, "notes_on_the_results": {"notes": ["The Born charges, as means over directions and each element's atoms, are 2.71 for Ba, 4.03 for Y, 3.07 for Si and −2.12 for O. A line's dipole needn't follow from the mean Born charges, since their principal values run from −3.22 to −1.41 for O."]}, "run_times": {"this_property": ["r²SCAN DFPT Γ-point phonons, permittivity and Born charges with their ground state (41 atoms, 16 k-points, further k-points of its own for the field's response): 2.4 min on 16 vCPUs (Intel Xeon)."]}}